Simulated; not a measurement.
{"formula": "NiZnSb2", "space_group": "P-3m1", "property": "plasma frequency and Fermi velocity", "method": {"name": "r²SCAN", "program": "The DFT code and BoltzTraP2 26.3.1", "known_error": "In our tests on 28 metals, its plasma frequencies missed the measured ones by 13% in the median and were mostly too high, most of all in the magnets Fe and FeSn, at 1.7 and 2.6 times the measured."}, "notes": ["BoltzTraP2 interpolated the bands from 724 irreducible k-points. The sums over the Fermi surface are at 300 K, without spin–orbit coupling. The plasma frequency is Drude's, unscreened. All electrons are taken to have one mean free path λ, which isn't calculated. Correlations that make electrons heavier are left out."], "values": {"plasma_frequency_eV": 4.92, "rms_fermi_velocity_1e5_m_per_s": 6.93, "resistivity_times_mean_free_path_1e-16_ohm_m2": 15.1, "lowest_plasma_frequency_eV": 4.49, "highest_plasma_frequency_eV": 5.12, "resistivity_times_mean_free_path_along_best_axis_1e-16_ohm_m2": 14.6, "resistivity_times_mean_free_path_along_worst_axis_1e-16_ohm_m2": 16.2}, "structure": {"cell": {"a": 4.221, "c": 5.098}, "sites": [["Ni", "1a", 0, 0, 0], ["Zn", "1b", 0, 0, 0.5], ["Sb", "2d", "1/3", "2/3", 0.2094]], "relaxed_in": "r²SCAN", "starting_structure": "a calculated one, made by putting other elements into a structure from the Materials Project or the Crystallography Open Database and relaxing it with the learned potential PET-OMat"}, "ground_state": {"method": "r²SCAN", "program": "dft", "energy_above_hull_meV_per_atom": 67, "magnetic_order": "none"}, "notes_on_the_results": {"notes": ["The plasma frequency is 5.12 eV in the ab plane and 4.49 along c, with a root mean square of 4.92. On their own k-mesh, these sums have 0.38 states per eV and atom at the Fermi level.", "The resistivity times λ is 14.6 × 10⁻¹⁶ Ω m² in the ab plane and 16.2 along c, with a harmonic mean of 15.1."]}, "run_times": {"this_property": ["r²SCAN single point with band energies, 4 runs (4 atoms, 800 k-points): from 10 s (bands at 101 k-points) to 16 s (bands at 320 k-points) on 4 vCPUs (AMD EPYC), summing to 55 s.", "r²SCAN single point with band energies (4 atoms, 800 k-points, bands at 724 k-points): 4 s on 16 vCPUs (AMD EPYC).", "BoltzTraP2, band interpolation and Boltzmann transport, 3 runs (4 atoms, 5 bands): from 11 s (101 irreducible k-points) to 12 s (306 irreducible k-points) on 4 vCPUs (Intel Xeon), summing to 34 s.", "Together these used 7.0 vCPU-minutes."]}}